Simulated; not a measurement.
{"material": "amorphous Hf₀.₉Si₀.₁O₂ on Ga₂AsP", "family": "amorphous insulators on silicon, germanium and other cubic channels", "design": {"channel": "Ga2AsP", "host": "Hf", "guest": "Si", "share": 0.1, "nitrogen": 0}, "what": "one periodic stack of amorphous Hf₀.₉Si₀.₁O₂ and Ga₂AsP(001), with two interfaces", "formula": "Ga48Hf36As20O92P20Si4", "method": "A stack is periodic, with two abrupt interfaces on Ga₂AsP(001), and has no native oxide, interlayer, hydrogen or fixed charge. Both of the channel's faces end in Ga. The insulator has just enough extra anions to take the electrons of the faces' cut bonds. The channel is an unstrained, ordered cell of eight atoms, and not a random alloy. The insulator was melted and quenched between the faces by the learned potential PET-MAD, with every mass set to 25 u, under restraints that keep the channel whole, its back bonds free of anions, the anions apart and the film unpolarised. Then r²SCAN relaxed it for up to about eight steps at one k-point, with the channel's inner planes held, and lined up the two sides by the potentials at their atoms. The insulator's edges are medians over 6 cells of the glass alone, which PET-MAD quenched and r²SCAN relaxed. They are from PBE0 with 1/ε∞ of exact exchange, in one snapshot of PET-MAD's zero-point and 300 K vibrations. The channel's edges are HSE06's at r²SCAN's lattice, with the valence edge raised as spin–orbit coupling raises r²SCAN's. The code is our DFT code, but for the channel's lattice and spin–orbit shift and the glass's ε∞, which are VASP's.", "check_against_measurements": {"summary": "This method failed its check, against internal photoemission from one group on 12 channels and photoemission from seven groups on silicon. Between channels, a change in the insulator's conduction edge over the channel's valence edge was 0.68 eV off (root mean square), where 0.5 was allowed and predicting no change gives 0.70. A change of insulator was 0.69 eV off for electrons, against 0.64, and 0.87 for holes, against 0.92. Without silica, both were about twice as far off as predicting no change. Against internal photoemission, the conduction edges of insulators other than silica lay 0.5 eV too low on silicon, on average, and 0.5 eV too high on germanium. Barriers for holes were 0.7 eV too high on average, and Al₂O₃'s and HfO₂'s on silicon 0.9 to 2.3 eV too high. Nine of the alloy channels weren't compared, SiGe among them. The channel's gap, which the barrier for electrons subtracts, is unchecked, as are the density, the permittivity and the bonds.", "properties": {}}, "caveats": ["The potential feels no long-range field, and it sets where the ions near the interface end up, and so the interface's dipole. Melting eight pairs again in r²SCAN moved their mean barriers by up to 0.7 eV, and the standard errors leave that out.", "A stack has a gap if r²SCAN gives it over 0.3 eV at its one k-point. The others are averaged in, and the mean is unsound if they are the majority.", "By our own rule, a cell is partly crystallised if its cations' strongest Bragg peak is over half a perfect crystal's. Glassy ones have 0.15 to 0.4 of it, and some lie between.", "The hybrid's gaps of these glasses can miss those of real films by about 2 eV either way. Silica's is 9.9 eV against a measured 8.9 (Afanas'ev and Stesmans, 2000)."], "this_stack": {"electron_barrier_ev": 1.377, "hole_barrier_ev": 3.288, "r2scan_gap_at_one_k_point_ev": 1.935}, "mean_of_all_stacks": {"electron_barrier_ev": 1.843, "hole_barrier_ev": 2.821, "percent_with_a_gap": 100.0}, "partly_crystallised": false, "strongest_bragg_peak_of_the_cations": 0.21, "mean_atom_of_the_channel_faces": {"bonds_to_insulator_anions": 2.125, "bonds_to_insulator_cations": 0.0, "bonds_along_the_face": 0.0, "share_with_under_four_bonds": 0.0}, "largest_force_left_ev_angstrom": 0.139, "quench_ps": 14.1, "structure_from_learned_potential": {"lattice_angstrom": [[11.115, 0.0, 0.0], [0.0, 11.115, 0.0], [0.0, 0.0, 29.936]], "sites_fractional": [["Ga", 0.9709, 0.0174, 0.4694], ["Ga", 0.2844, 0.2697, 0.476], ["Ga", 0.9879, 0.4762, 0.4588], ["Ga", 0.2423, 0.7886, 0.4717], ["Ga", 0.493, 0.9757, 0.4561], ["Ga", 0.7459, 0.262, 0.4469], ["Ga", 0.4834, 0.4864, 0.4631], ["Ga", 0.7768, 0.7838, 0.4799], ["P", 0.1366, 0.3649, 0.4216], ["As", 0.3767, 0.1311, 0.4205], ["P", 0.1179, 0.8976, 0.4218], ["As", 0.3604, 0.6337, 0.4233], ["P", 0.6107, 0.3842, 0.4126], ["As", 0.8683, 0.1197, 0.4104], ["P", 0.6367, 0.866, 0.4172], ["As", 0.8757, 0.6373, 0.4235], ["Ga", 0.0104, 0.25, 0.3715], ["Ga", 0.2439, 0.005, 0.3726], ["Ga", 0.007, 0.7562, 0.3745], ["Ga", 0.2471, 0.5014, 0.3736], ["Ga", 0.5009, 0.2476, 0.3694], ["Ga", 0.7378, 0.9917, 0.3685], ["Ga", 0.5026, 0.7454, 0.3738], ["Ga", 0.7497, 0.5107, 0.3723], ["P", 0.125, 0.125, 0.3249], ["As", 0.375, 0.375, 0.3249], ["P", 0.125, 0.625, 0.3249], ["As", 0.375, 0.875, 0.3249], ["P", 0.625, 0.125, 0.3249], ["As", 0.875, 0.375, 0.3249], ["P", 0.625, 0.625, 0.3249], ["As", 0.875, 0.875, 0.3249], ["Ga", 0.0044, 0.0, 0.2785], ["Ga", 0.2456, 0.25, 0.2785], ["Ga", 0.0044, 0.5, 0.2785], ["Ga", 0.2456, 0.75, 0.2785], ["Ga", 0.5044, 0.0, 0.2785], ["Ga", 0.7456, 0.25, 0.2785], ["Ga", 0.5044, 0.5, 0.2785], ["Ga", 0.7456, 0.75, 0.2785], ["P", 0.125, 0.375, 0.2321], ["As", 0.375, 0.125, 0.2321], ["P", 0.125, 0.875, 0.2321], ["As", 0.375, 0.625, 0.2321], ["P", 0.625, 0.375, 0.2321], ["As", 0.875, 0.125, 0.2321], ["P", 0.625, 0.875, 0.2321], ["As", 0.875, 0.625, 0.2321], ["Ga", 0.0044, 0.25, 0.1856], ["Ga", 0.2456, 0.0, 0.1856], ["Ga", 0.0044, 0.75, 0.1856], ["Ga", 0.2456, 0.5, 0.1856], ["Ga", 0.5044, 0.25, 0.1856], ["Ga", 0.7456, 0.0, 0.1856], ["Ga", 0.5044, 0.75, 0.1856], ["Ga", 0.7456, 0.5, 0.1856], ["P", 0.125, 0.125, 0.1392], ["As", 0.375, 0.375, 0.1392], ["P", 0.125, 0.625, 0.1392], ["As", 0.375, 0.875, 0.1392], ["P", 0.625, 0.125, 0.1392], ["As", 0.875, 0.375, 0.1392], ["P", 0.625, 0.625, 0.1392], ["As", 0.875, 0.875, 0.1392], ["Ga", 0.0006, 0.0041, 0.0946], ["Ga", 0.2496, 0.2474, 0.0913], ["Ga", 0.0089, 0.4942, 0.0938], ["Ga", 0.2489, 0.7479, 0.0921], ["Ga", 0.5044, 0.9983, 0.0924], ["Ga", 0.7497, 0.2498, 0.0899], ["Ga", 0.5133, 0.492, 0.0928], ["Ga", 0.7389, 0.754, 0.0928], ["P", 0.1227, 0.3697, 0.0459], ["As", 0.3898, 0.127, 0.0452], ["P", 0.1171, 0.8752, 0.048], ["As", 0.393, 0.6241, 0.0475], ["P", 0.6241, 0.3691, 0.0411], ["As", 0.8919, 0.1322, 0.0451], ["P", 0.6198, 0.8767, 0.0422], ["As", 0.87, 0.6191, 0.0524], ["Ga", 0.0372, 0.2304, 0.9864], ["Ga", 0.238, 0.01, 0.0083], ["Ga", 0.9666, 0.7702, 0.0087], ["Ga", 0.2664, 0.4869, 0.0085], ["Ga", 0.5049, 0.2469, 0.9832], ["Ga", 0.7548, 0.0086, 0.0036], ["Ga", 0.5318, 0.7193, 0.9937], ["Ga", 0.7471, 0.5049, 0.9997], ["O", 0.8009, 0.157, 0.7803], ["O", 0.9943, 0.1371, 0.5144], ["O", 0.0598, 0.1314, 0.645], ["O", 0.7977, 0.4518, 0.5594], ["Hf", 0.1677, 0.6408, 0.8232], ["O", 0.7307, 0.2063, 0.5058], ["Hf", 0.8745, 0.3057, 0.5333], ["O", 0.6298, 0.0677, 0.7339], ["O", 0.4472, 0.6401, 0.7127], ["O", 0.3557, 0.3562, 0.9835], ["Hf", 0.4467, 0.9566, 0.8113], ["O", 0.5464, 0.9431, 0.6628], ["O", 0.1115, 0.3791, 0.6918], ["O", 0.8845, 0.8133, 0.6213], ["O", 0.3553, 0.3908, 0.715], ["O", 0.8451, 0.8701, 0.9787], ["O", 0.3879, 0.864, 0.4862], ["O", 0.5591, 0.5355, 0.8769], ["O", 0.7984, 0.9846, 0.6714], ["Hf", 0.6403, 0.1247, 0.5554], ["O", 0.8345, 0.3181, 0.6919], ["O", 0.6239, 0.0079, 0.8271], ["O", 0.0191, 0.4596, 0.5193], ["O", 0.9483, 0.4692, 0.6343], ["O", 0.8389, 0.5902, 0.8938], ["O", 0.9675, 0.6743, 0.9557], ["O", 0.884, 0.8677, 0.8797], ["O", 0.8407, 0.4184, 0.9574], ["Hf", 0.9128, 0.2534, 0.821], ["O", 0.3193, 0.6857, 0.8607], ["Hf", 0.0938, 0.1337, 0.5716], ["O", 0.3712, 0.394, 0.8931], ["Hf", 0.7351, 0.8638, 0.8321], ["O", 0.0488, 0.1124, 0.8295], ["O", 0.677, 0.1314, 0.9684], ["Hf", 0.7761, 0.4047, 0.6278], ["O", 0.3859, 0.562, 0.6349], ["O", 0.4782, 0.1947, 0.5684], ["O", 0.4016, 0.1468, 0.9379], ["O", 0.9259, 0.187, 0.944], ["O", 0.9679, 0.0639, 0.7189], ["Hf", 0.9166, 0.7441, 0.763], ["O", 0.8922, 0.8973, 0.5009], ["O", 0.6415, 0.4499, 0.6755], ["O", 0.6619, 0.7929, 0.8913], ["O", 0.1555, 0.8762, 0.8923], ["O", 0.5482, 0.7796, 0.8148], ["Hf", 0.9843, 0.9523, 0.657], ["O", 0.1608, 0.922, 0.6715], ["Hf", 0.6954, 0.8666, 0.6356], ["Hf", 0.9378, 0.6511, 0.6532], ["Hf", 0.9883, 0.7971, 0.5532], ["O", 0.6728, 0.9677, 0.5829], ["O", 0.3744, 0.3955, 0.4997], ["Hf", 0.584, 0.7189, 0.7473], ["O", 0.8482, 0.6903, 0.5335], ["O", 0.8995, 0.5885, 0.7213], ["Hf", 0.8083, 0.7464, 0.9295], ["O", 0.2105, 0.5495, 0.7685], ["Hf", 0.6276, 0.1926, 0.8074], ["O", 0.9461, 0.4008, 0.8642], ["Hf", 0.2456, 0.7254, 0.9257], ["Hf", 0.6907, 0.6083, 0.5542], ["Hf", 0.5034, 0.7043, 0.8768], ["Hf", 0.2702, 0.2876, 0.9304], ["Si", 0.5169, 0.3961, 0.8884], ["O", 0.4333, 0.7138, 0.9398], ["O", 0.733, 0.8393, 0.7574], ["Hf", 0.0733, 0.4777, 0.5807], ["O", 0.2648, 0.1441, 0.6071], ["Hf", 0.0543, 0.4936, 0.7368], ["O", 0.9966, 0.3237, 0.7654], ["Hf", 0.8034, 0.01, 0.7388], ["Hf", 0.308, 0.0075, 0.9101], ["Hf", 0.0319, 0.9244, 0.846], ["Si", 0.1984, 0.1396, 0.8284], ["Hf", 0.5632, 0.6026, 0.6497], ["O", 0.2215, 0.1588, 0.8819], ["O", 0.5759, 0.4922, 0.5946], ["O", 0.0791, 0.79, 0.803], ["O", 0.4697, 0.8975, 0.746], ["O", 0.1102, 0.6057, 0.8846], ["O", 0.2439, 0.2521, 0.8008], ["O", 0.7754, 0.204, 0.8653], ["O", 0.6537, 0.7344, 0.6858], ["O", 0.8649, 0.3633, 0.4691], ["O", 0.5576, 0.3081, 0.849], ["O", 0.1732, 0.1346, 0.9715], ["Hf", 0.3574, 0.2407, 0.7476], ["O", 0.0318, 0.965, 0.5855], ["O", 0.9541, 0.8099, 0.7034], ["O", 0.407, 0.0986, 0.7024], ["O", 0.2866, 0.8968, 0.9621], ["O", 0.565, 0.5267, 0.514], ["O", 0.5597, 0.0106, 0.5106], ["O", 0.4244, 0.9085, 0.8771], ["O", 0.8943, 0.9257, 0.7971], ["O", 0.5683, 0.2971, 0.7543], ["O", 0.1309, 0.7728, 0.5167], ["O", 0.0153, 0.2926, 0.5797], ["Si", 0.3593, 0.1123, 0.5658], ["O", 0.7658, 0.5998, 0.6263], ["Hf", 0.3002, 0.5462, 0.6929], ["O", 0.59, 0.7363, 0.5988], ["Hf", 0.0062, 0.2388, 0.7015], ["O", 0.6595, 0.5627, 0.7622], ["O", 0.4523, 0.1289, 0.7952], ["O", 0.1246, 0.6091, 0.6878], ["O", 0.2572, 0.0054, 0.821], ["O", 0.6364, 0.759, 0.5136], ["Hf", 0.2403, 0.0731, 0.6688], ["Hf", 0.4079, 0.5124, 0.5622], ["Hf", 0.7699, 0.2501, 0.9302], ["O", 0.5857, 0.3418, 0.934], ["O", 0.1063, 0.3651, 0.9414], ["O", 0.2045, 0.5983, 0.9669], ["O", 0.9907, 0.5775, 0.7996], ["O", 0.776, 0.3784, 0.8011], ["O", 0.3934, 0.6826, 0.5494], ["O", 0.7996, 0.6993, 0.8156], ["Hf", 0.8348, 0.529, 0.8314], ["O", 0.6793, 0.649, 0.9707], ["O", 0.0448, 0.6567, 0.5961], ["Si", 0.5179, 0.0015, 0.7097], ["O", 0.2569, 0.157, 0.5271], ["Hf", 0.9933, 0.5027, 0.923], ["O", 0.7615, 0.2419, 0.5913], ["Hf", 0.49, 0.838, 0.5439], ["Hf", 0.701, 0.4009, 0.7357], ["O", 0.2433, 0.4496, 0.5786], ["O", 0.3853, 0.9711, 0.5722], ["O", 0.1975, 0.1743, 0.7196]]}, "structure_after_r2scan": {"lattice_angstrom": [[11.115, 0.0, 0.0], [0.0, 11.115, 0.0], [0.0, 0.0, 29.936]], "sites_fractional": [["Ga", 0.9724, 0.0142, 0.4687], ["Ga", 0.2828, 0.2688, 0.4754], ["Ga", 0.9868, 0.4738, 0.4585], ["Ga", 0.2438, 0.7838, 0.471], ["Ga", 0.4922, 0.9729, 0.455], ["Ga", 0.7455, 0.2599, 0.4461], ["Ga", 0.485, 0.4839, 0.462], ["Ga", 0.7761, 0.7808, 0.4784], ["P", 0.1363, 0.3643, 0.4211], ["As", 0.3766, 0.1301, 0.4206], ["P", 0.1194, 0.8959, 0.4216], ["As", 0.3611, 0.6313, 0.423], ["P", 0.6112, 0.3824, 0.4116], ["As", 0.869, 0.1179, 0.4102], ["P", 0.6367, 0.865, 0.4163], ["As", 0.8758, 0.6353, 0.4232], ["Ga", 0.01, 0.2492, 0.3716], ["Ga", 0.2439, 0.005, 0.3726], ["Ga", 0.0072, 0.7554, 0.3744], ["Ga", 0.2464, 0.5005, 0.3733], ["Ga", 0.5002, 0.2462, 0.3692], ["Ga", 0.7377, 0.9917, 0.3681], ["Ga", 0.5024, 0.7446, 0.3735], ["Ga", 0.7501, 0.51, 0.3721], ["P", 0.125, 0.125, 0.3249], ["As", 0.375, 0.375, 0.3249], ["P", 0.125, 0.625, 0.3249], ["As", 0.375, 0.875, 0.3249], ["P", 0.625, 0.125, 0.3249], ["As", 0.875, 0.375, 0.3249], ["P", 0.625, 0.625, 0.3249], ["As", 0.875, 0.875, 0.3249], ["Ga", 0.0044, 0.0, 0.2785], ["Ga", 0.2456, 0.25, 0.2785], ["Ga", 0.0044, 0.5, 0.2785], ["Ga", 0.2456, 0.75, 0.2785], ["Ga", 0.5044, 0.0, 0.2785], ["Ga", 0.7456, 0.25, 0.2785], ["Ga", 0.5044, 0.5, 0.2785], ["Ga", 0.7456, 0.75, 0.2785], ["P", 0.125, 0.375, 0.2321], ["As", 0.375, 0.125, 0.2321], ["P", 0.125, 0.875, 0.2321], ["As", 0.375, 0.625, 0.2321], ["P", 0.625, 0.375, 0.2321], ["As", 0.875, 0.125, 0.2321], ["P", 0.625, 0.875, 0.2321], ["As", 0.875, 0.625, 0.2321], ["Ga", 0.0044, 0.25, 0.1856], ["Ga", 0.2456, 0.0, 0.1856], ["Ga", 0.0044, 0.75, 0.1856], ["Ga", 0.2456, 0.5, 0.1856], ["Ga", 0.5044, 0.25, 0.1856], ["Ga", 0.7456, 0.0, 0.1856], ["Ga", 0.5044, 0.75, 0.1856], ["Ga", 0.7456, 0.5, 0.1856], ["P", 0.125, 0.125, 0.1392], ["As", 0.375, 0.375, 0.1392], ["P", 0.125, 0.625, 0.1392], ["As", 0.375, 0.875, 0.1392], ["P", 0.625, 0.125, 0.1392], ["As", 0.875, 0.375, 0.1392], ["P", 0.625, 0.625, 0.1392], ["As", 0.875, 0.875, 0.1392], ["Ga", 0.0022, 0.0032, 0.0944], ["Ga", 0.2492, 0.2461, 0.0909], ["Ga", 0.0078, 0.4956, 0.0944], ["Ga", 0.2477, 0.7487, 0.0922], ["Ga", 0.5055, 0.9987, 0.0913], ["Ga", 0.7502, 0.2467, 0.0914], ["Ga", 0.508, 0.4989, 0.0939], ["Ga", 0.7391, 0.7524, 0.0926], ["P", 0.1169, 0.3675, 0.0469], ["As", 0.3894, 0.1265, 0.0423], ["P", 0.1188, 0.8748, 0.0475], ["As", 0.3856, 0.6238, 0.046], ["P", 0.6295, 0.3799, 0.0449], ["As", 0.8871, 0.1284, 0.045], ["P", 0.6193, 0.8723, 0.0416], ["As", 0.8714, 0.6196, 0.0516], ["Ga", 0.0267, 0.2299, 0.9876], ["Ga", 0.2371, 0.0058, 0.0045], ["Ga", 0.969, 0.7693, 0.0075], ["Ga", 0.2542, 0.4862, 0.0079], ["Ga", 0.4982, 0.2846, 0.9942], ["Ga", 0.7565, 0.9997, 0.0021], ["Ga", 0.5265, 0.7172, 0.993], ["Ga", 0.7492, 0.5062, 0.9986], ["O", 0.7973, 0.1575, 0.7784], ["O", 0.9947, 0.133, 0.514], ["O", 0.0596, 0.1269, 0.6446], ["O", 0.7993, 0.4471, 0.5585], ["Hf", 0.1641, 0.6399, 0.8214], ["O", 0.7307, 0.202, 0.5047], ["Hf", 0.8748, 0.2999, 0.5323], ["O", 0.6263, 0.0632, 0.7317], ["O", 0.4422, 0.6369, 0.7101], ["O", 0.3476, 0.3589, 0.9835], ["Hf", 0.4497, 0.9518, 0.8103], ["O", 0.5425, 0.9396, 0.661], ["O", 0.112, 0.3734, 0.6901], ["O", 0.8813, 0.8091, 0.6198], ["O", 0.3552, 0.3854, 0.7155], ["O", 0.8485, 0.8668, 0.9773], ["O", 0.3892, 0.8603, 0.4847], ["O", 0.5432, 0.5265, 0.8796], ["O", 0.795, 0.978, 0.6709], ["Hf", 0.6388, 0.1203, 0.554], ["O", 0.8343, 0.3126, 0.6911], ["O", 0.6245, 0.0016, 0.8252], ["O", 0.0205, 0.4551, 0.5185], ["O", 0.9461, 0.4645, 0.6336], ["O", 0.8395, 0.5872, 0.8942], ["O", 0.9666, 0.6727, 0.9547], ["O", 0.8758, 0.8615, 0.8781], ["O", 0.8373, 0.4151, 0.9571], ["Hf", 0.9113, 0.2503, 0.8205], ["O", 0.3148, 0.6799, 0.859], ["Hf", 0.0941, 0.1295, 0.5713], ["O", 0.3628, 0.3722, 0.893], ["Hf", 0.729, 0.8523, 0.8311], ["O", 0.0427, 0.1045, 0.8241], ["O", 0.6901, 0.112, 0.9635], ["Hf", 0.7755, 0.3975, 0.6269], ["O", 0.3856, 0.5507, 0.6333], ["O", 0.4772, 0.1914, 0.5674], ["O", 0.3783, 0.1245, 0.9332], ["O", 0.9254, 0.1885, 0.9416], ["O", 0.9635, 0.0584, 0.7176], ["Hf", 0.9118, 0.738, 0.7609], ["O", 0.8932, 0.8929, 0.4993], ["O", 0.6406, 0.4416, 0.674], ["O", 0.6576, 0.7823, 0.8901], ["O", 0.1443, 0.8593, 0.8868], ["O", 0.5451, 0.7715, 0.8131], ["Hf", 0.9809, 0.9478, 0.6563], ["O", 0.1566, 0.9174, 0.6712], ["Hf", 0.6924, 0.8621, 0.6345], ["Hf", 0.9353, 0.6458, 0.6515], ["Hf", 0.9877, 0.7934, 0.5519], ["O", 0.6715, 0.9633, 0.5817], ["O", 0.3751, 0.3937, 0.4984], ["Hf", 0.5784, 0.7144, 0.7451], ["O", 0.8481, 0.6861, 0.5317], ["O", 0.8974, 0.5818, 0.7198], ["Hf", 0.8041, 0.7418, 0.9293], ["O", 0.209, 0.5507, 0.7661], ["Hf", 0.6268, 0.1891, 0.8084], ["O", 0.9502, 0.3952, 0.8635], ["Hf", 0.2367, 0.718, 0.9238], ["Hf", 0.6924, 0.603, 0.5529], ["Hf", 0.4965, 0.6981, 0.8767], ["Hf", 0.262, 0.2692, 0.9324], ["Si", 0.5073, 0.3856, 0.8911], ["O", 0.4249, 0.709, 0.9392], ["O", 0.7291, 0.832, 0.7554], ["Hf", 0.0723, 0.4719, 0.5801], ["O", 0.2653, 0.1358, 0.607], ["Hf", 0.0537, 0.4894, 0.7353], ["O", 0.9964, 0.3203, 0.7642], ["Hf", 0.7985, 0.007, 0.7383], ["Hf", 0.2954, 0.9953, 0.9028], ["Hf", 0.0204, 0.9192, 0.8438], ["Si", 0.19, 0.1371, 0.8283], ["Hf", 0.5623, 0.5954, 0.6484], ["O", 0.1957, 0.1533, 0.8821], ["O", 0.5756, 0.4876, 0.5929], ["O", 0.0718, 0.7873, 0.8003], ["O", 0.4655, 0.8944, 0.7445], ["O", 0.105, 0.5988, 0.8819], ["O", 0.2407, 0.2481, 0.801], ["O", 0.7771, 0.1966, 0.8634], ["O", 0.6505, 0.7295, 0.6838], ["O", 0.8645, 0.3609, 0.4684], ["O", 0.5622, 0.3005, 0.8529], ["O", 0.1635, 0.1354, 0.975], ["Hf", 0.355, 0.2356, 0.7481], ["O", 0.0308, 0.9607, 0.5847], ["O", 0.9516, 0.803, 0.7016], ["O", 0.4034, 0.0954, 0.7017], ["O", 0.2669, 0.8896, 0.9568], ["O", 0.5687, 0.5217, 0.5123], ["O", 0.5617, 0.0078, 0.5088], ["O", 0.4239, 0.8969, 0.8744], ["O", 0.8859, 0.9205, 0.7955], ["O", 0.5688, 0.2936, 0.7555], ["O", 0.13, 0.7696, 0.5153], ["O", 0.0149, 0.2877, 0.5792], ["Si", 0.3587, 0.1084, 0.565], ["O", 0.7631, 0.5936, 0.6253], ["Hf", 0.2982, 0.5389, 0.6913], ["O", 0.5889, 0.731, 0.5973], ["Hf", 0.006, 0.2341, 0.7018], ["O", 0.6511, 0.5579, 0.7578], ["O", 0.4521, 0.1256, 0.7951], ["O", 0.1221, 0.6024, 0.6853], ["O", 0.2602, 0.0062, 0.8237], ["O", 0.6361, 0.7552, 0.5119], ["Hf", 0.2363, 0.0677, 0.669], ["Hf", 0.4082, 0.5064, 0.5606], ["Hf", 0.7665, 0.2411, 0.9294], ["O", 0.5743, 0.3361, 0.9382], ["O", 0.1019, 0.3597, 0.9436], ["O", 0.19, 0.5888, 0.9642], ["O", 0.9911, 0.5731, 0.7977], ["O", 0.7778, 0.3801, 0.8003], ["O", 0.3943, 0.676, 0.5466], ["O", 0.7969, 0.6898, 0.8135], ["Hf", 0.8423, 0.5238, 0.8327], ["O", 0.6749, 0.6479, 0.9703], ["O", 0.0411, 0.6515, 0.5945], ["Si", 0.514, 0.9978, 0.708], ["O", 0.2562, 0.1546, 0.5267], ["Hf", 0.997, 0.4998, 0.9247], ["O", 0.7607, 0.2368, 0.5901], ["Hf", 0.491, 0.8322, 0.5426], ["Hf", 0.6998, 0.3964, 0.7349], ["O", 0.242, 0.4455, 0.5762], ["O", 0.3859, 0.9671, 0.5698], ["O", 0.1943, 0.1686, 0.7203]]}, "definitions": "The barrier for holes is the channel's valence edge less the insulator's, and that for electrons is the insulator's conduction edge less the channel's. By our own rule, the glass's valence edge passes over one filled level for every 20 anions, which in oxides usually puts it 0.2 to 0.7 eV under the highest, and with nitrogen can put it further. Its conduction edge passes over up to as many empty levels that are spread over fewer than ten atoms.", "run_times": ["r²SCAN and HSE06 on the channel's crystal in our DFT code (8 atoms): 49 s on 16 vCPUs (AMD EPYC).", "melt, quench and vibrations of the glass with PET-MAD, 6 runs (99 atoms): 1,576 to 2,757 s each on 4 vCPUs (AMD EPYC).", "r²SCAN relaxation of the glass in our DFT code, 6 runs (99 atoms): 158 to 299 s each on 16 vCPUs (AMD EPYC, Intel Xeon).", "levels of the glass in our DFT code, once with HSE06 and twice with dielectric-dependent PBE0, 6 runs (99 atoms): 419 to 753 s each on 16 vCPUs (AMD EPYC, Intel Xeon).", "melt and quench of the insulator on the channel with PET-MAD, 10 runs (220 atoms): 624 to 1,496 s each on 16 vCPUs (AMD EPYC, Intel Xeon).", "r²SCAN relaxation of the stack in our DFT code, 10 runs (220 atoms): 265 to 751 s each on 16 vCPUs (AMD EPYC, Intel Xeon)."]}